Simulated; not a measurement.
{"formula": "RbPaF6", "space_group": "Cmme", "property": "effective masses", "method": {"name": "r²SCAN+rVV10 without spin–orbit coupling or phonons, as the bare bands' conductivity masses, averaged over each edge's carriers at 300 K", "program": "The DFT code and BoltzTraP2 26.3.1"}, "notes": ["The layers lie in the ac plane.", "A carrier's mass is the harmonic mean over directions.", "The distance to the next band is the least at one k-point, among the states within 0.1 eV of the edge.", "Values are capped at 50 mₑ. A heavier mass is only rough, and the interpolation's noise can make it far too light.", "In reality an actinide's 5f bands are much changed by spin–orbit coupling and by correlation, which are left out, so the figures for any edge that is made of them are only a rough guide.", "Coordinates of k are in the reciprocal axes of the conventional cell.", "The remaining notes are on the crystal's structure and ground state.", "Few compounds of Pa have been made, so a missing competing phase is likelier than usual.", "Where empty 5f levels set the gap, that in r²SCAN+rVV10 can be far narrower than a hybrid functional's, and we haven't tested it against measurement.", "With spin–orbit coupling a gap in r²SCAN+rVV10 is usually too narrow, so it needn't be nearer the real one than the gap without."], "caution": "Some of these results are doubtful; see the notes after them.", "structure": {"cell": {"a": 7.912, "b": 10.804, "c": 6.902}, "sites": [["Rb", "4g", 0, 0.25, 0.4826], ["Pa", "4e", 0.25, 0.25, 0], ["F", "8m", 0, 0.1406, 0.0379], ["F", "16o", 0.2239, 0.1341, 0.7552]], "relaxed_in": "r²SCAN+rVV10", "starting_structure": "a calculated one from the Materials Project"}, "values": {"electron_mass_mₑ": 8.6, "electron_masses_by_direction_mₑ": {"along a": 2.9, "along c": "over 50", "along b": "over 50"}, "electron_mass_within_layers_mₑ": 5.7, "electron_density_of_states_mass_mₑ": 15, "effective_density_of_conduction_states_at_300_K_per_cm3": 1.5e+21, "conduction_bottom_at": "zone-boundary point k = (0, 1, 0)", "distance_to_the_next_conduction_band_eV": 0.17, "hole_mass_mₑ": 7.2, "hole_masses_by_direction_mₑ": {"along b": 4.0, "along a": 7.7, "along c": 25}, "hole_mass_within_layers_mₑ": 12, "hole_density_of_states_mass_mₑ": 7.9, "effective_density_of_valence_states_at_300_K_per_cm3": 5.6e+20, "valence_top_at": "zone-boundary point k = (0, 0, 0.5)", "distance_to_the_next_valence_band_eV": 0.0}, "ground_state": {"method": "r²SCAN+rVV10", "program": "dft", "energy_above_hull_meV_per_atom": 123, "magnetic_order": "none"}, "notes_on_the_results": {"notes": ["Electrons, whose edge lies at the zone-boundary point k = (0, 1, 0): 2.90 mₑ along a, 220 along c and 1400 along b, with a harmonic mean of 8.58. Within the layers the mass runs from 2.90 mₑ along a to 220 along c, with a harmonic mean of 5.73, or 5.49 with the heavier counted as 50. Their density-of-states mass, with all bands and valleys, is 15.0 mₑ. At the edge's own wavevector, the next band lies 0.34 eV higher. Among the states within 0.1 eV of the edge, that vertical distance falls to about 0.17 eV.", "The remaining notes are on the crystal's structure and ground state.", "The crystal lies 123 meV per atom above another structure of this formula, one from our own calculations in space group Cmme too but with its atoms arranged differently."], "on_the_method": {"known_error": "We have no test on bands as narrow as its electrons' and holes', whose masses depend strongly on the functional, and whose real carriers often hop as small polarons."}}, "run_times": {"this_property": ["r²SCAN+rVV10 single point with band energies, 5 runs (16 atoms, 36 k-points): from 12 s (bands at 39 k-points) to 26 s (bands at 252 k-points) on 16 vCPUs (AMD EPYC), summing to 1.7 min.", "BoltzTraP2, band interpolation and Boltzmann transport (16 atoms, 12 bands, 490 irreducible k-points): 7 s on 4 vCPUs (AMD EPYC).", "Together these used 28 vCPU-minutes."]}}